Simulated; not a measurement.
{"formula": "SrAlTaO5", "space_group": "C2/c", "property": "lattice thermal conductivity", "of": {"temperature_K": 300}, "method": {"name": "the phonons' Boltzmann equation with three-phonon, four-phonon and isotope scattering, and wave-like tunnelling between branches, on forces from r²SCAN", "program": "The DFT code, phono3py 4.13 and FourPhonon 1.3, with our own scripts for the force constants", "known_error": "In our test of r²SCAN near 300 K on 44 crystals that are bonded in three dimensions, it lay typically 13% above single crystals' measured values and 50% above polycrystals', and one in ten was off by a factor of 2."}, "notes": ["The crystal is taken as perfectly ordered, and any mixing of its elements on one kind of site, as in a solid solution, would usually lower the conductivity, and greatly if their masses differ widely.", "The conductivity is a mean over directions, for the perfect lattice as it is at 0 K, whether or not that survives to this temperature.", "The force constants were fitted to the forces in 86 randomly displaced supercells, with Born charges found by perturbation theory with r²SCAN.", "The strongest bonds set the cubic forces' share, which says little of a loosely held atom.", "The carriers' medians are weighted by the heat that each mode carries, and that of the free path needn't be the product of the other two. These medians follow whichever modes still carry the heat, so more scattering can raise them.", "Branches are counted from the lowest at each wavevector.", "The phonons' mesh has 490 wavevectors, and a listed mode's share of the heat is that of all its equivalent wavevectors together. The modes nearest Γ also stand for the longer waves that the mesh misses, so their shares, and those of the lowest frequencies, depend on the mesh.", "Tunnelling between branches is in the conductivity, and is left out of the shares of the heat and of the medians.", "Wavevectors q are in the reciprocal axes of the conventional cell.", "The values leave out spin–orbit coupling.", "The remaining notes are on the crystal's structure and ground state.", "In a wide-gap oxide of Ti, V, Nb, Ta, Mo or W, the gap in r²SCAN is typically 0 to 15% below the measured edge of absorption, by our tests."], "structure": {"cell": {"a": 6.876, "b": 9.124, "c": 7.438, "beta": 114.41}, "sites": [["Sr", "4e", 0, 0.3315, 0.25], ["Al", "4e", 0, 0.6861, 0.25], ["Ta", "4a", 0, 0, 0], ["O", "4e", 0, 0.0642, 0.25], ["O", "8f", 0.0937, 0.2027, 0.6068], ["O", "8f", 0.1979, 0.4357, 0.9059]], "relaxed_in": "r²SCAN", "starting_structure": "a calculated one from the Alexandria database"}, "values": {"conductivity_W_per_m_K": 4.5, "conductivity_by_axis_W_per_m_K": {"a": 4.9, "b": 3.1, "c": 4.7}, "principal_conductivities_W_per_m_K": [3.1, 4.3, 6.1], "isotopically_pure_conductivity_W_per_m_K": 4.5, "conductivity_in_100_nm_grains_W_per_m_K": 3.2, "conductivity_by_axis_within_one_100_nm_grain_W_per_m_K": {"a": 3.4, "b": 2.3, "c": 3.7}, "frequency_below_which_heat_is_carried_in_100_nm_grains_cm-1": {"50%": 90, "90%": 375}, "percent_of_heat_by_the_lowest_three_branches_in_100_nm_grains": 43, "lattice_thermal_diffusivity_mm2_per_s": 1.9, "isochoric_heat_capacity_MJ_per_m3_K": 2.3, "heat_carriers": {"median_free_path_nm": 20, "median_speed_km_per_s": 3.1, "median_lifetime_ps": 5.9, "percent_of_heat_capacity_that_carries_half_the_heat": 0.84}, "frequency_below_which_heat_is_carried_cm-1": {"50%": 59, "90%": 319}, "percent_of_heat_by_frequency_cm-1": {"0 to 50": 42, "50 to 100": 27, "100 to 150": 11, "150 to 200": 5, "200 to 250": 3, "250 to 300": 2, "300 to 350": 3, "350 to 400": 2, "400 to 450": 1, "450 to 500": 1, "over 500": 4}, "percent_of_heat_by_branch": {"1": 17, "2": 26, "3": 14, "4": 8, "5": 7, "6": 3, "7 to 48": 25}, "modes_that_carry_the_most_heat": [{"branch": 2, "at": "q = (0, 0, 1/7)", "equivalent_wavevectors": 2, "frequency_cm-1": 29, "speed_km_per_s": 5.2, "lifetime_ps": 57, "percent_of_heat": 5.2}, {"branch": 2, "at": "q = (1/7, 0, −1/7)", "equivalent_wavevectors": 2, "frequency_cm-1": 32, "speed_km_per_s": 5.8, "lifetime_ps": 30, "percent_of_heat": 3.6}, {"branch": 2, "at": "q = (0, 1/5, 0)", "equivalent_wavevectors": 2, "frequency_cm-1": 25, "speed_km_per_s": 3.1, "lifetime_ps": 72, "percent_of_heat": 2.6}, {"branch": 3, "at": "q = (1/7, 0, −1/7)", "equivalent_wavevectors": 2, "frequency_cm-1": 41, "speed_km_per_s": 5.5, "lifetime_ps": 22, "percent_of_heat": 2.4}, {"branch": 2, "at": "q = (1/7, 0, 0)", "equivalent_wavevectors": 2, "frequency_cm-1": 26, "speed_km_per_s": 3.3, "lifetime_ps": 57, "percent_of_heat": 2.3}, {"branch": 2, "at": "q = (0, 1/5, 1/7)", "equivalent_wavevectors": 4, "frequency_cm-1": 38, "speed_km_per_s": 3.8, "lifetime_ps": 23, "percent_of_heat": 2.0}, {"branch": 3, "at": "q = (0, 1/5, 0)", "equivalent_wavevectors": 2, "frequency_cm-1": 51, "speed_km_per_s": 6.8, "lifetime_ps": 12, "percent_of_heat": 2.0}, {"branch": 3, "at": "q = (0, 0, 1/7)", "equivalent_wavevectors": 2, "frequency_cm-1": 44, "speed_km_per_s": 5.7, "lifetime_ps": 19, "percent_of_heat": 2.0}], "heat_capacity_weighted_anharmonic_linewidth_percent_of_frequency": 2.3, "cubic_forces_at_classical_thermal_displacements_percent_of_harmonic": 15, "four_phonon_percent_of_heat_carrying_phonons_scattering": 9, "tunnelling_percent_of_conductivity": 9}, "ground_state": {"method": "r²SCAN", "program": "dft", "energy_above_hull_meV_per_atom": 9, "magnetic_order": "none"}, "notes_on_the_results": {"notes": ["The direction of the lowest principal value lies along b.", "The conductivity would be 12% higher without four-phonon scattering, and unchanged in the relaxation-time approximation.", "Our own correction for the longest sound waves, which phono3py's mesh samples poorly, gives 14% of the conductivity.", "The grains' walls are taken to scatter every phonon. The conductivity in grains includes 0.41 W/(m K) of tunnelling, which was calculated again with the walls' scattering added to the modes' widths. The values by axis within one grain include tunnelling.", "Tunnelling isn't calculated again for the mean values without four-phonon scattering and with one isotope of each element, but is held at 0.41 W/(m K).", "By the fitted force constants, the lowest optical mode at Γ is 62 cm⁻¹, moving the atoms mostly along c, with 67% of its kinetic energy on Sr and 26% on Ta; and the lowest mode of the waves that double the cell, at q = (1/2, 1/2, 0), is 42 cm⁻¹, moving the atoms mostly along c, with 53% of its kinetic energy on Sr and 37% on Ta. A mode can be low because its atoms are heavy, so these shares needn't show which atom is held most loosely.", "A separate calculation of its harmonic spectrum, by frozen waves, found no imaginary mode at its own wavevectors."]}, "run_times": {"this_property": ["Drawing of randomly displaced supercells: 3 s on 4 vCPUs (Intel Xeon).", "r²SCAN single point, 74 runs: from 9 s (48 atoms, 4 k-points) to 2.2 min (80 atoms, 6 k-points) on 4 vCPUs, summing to 41 min.", "r²SCAN single point, 16 runs: from 5 s (64 atoms, 6 k-points) to 71 s (80 atoms, 9 k-points) on 16 vCPUs, summing to 4.2 min.", "r²SCAN DFPT permittivity and Born charges with their ground state (16 atoms, 45 k-points, further k-points of its own for the field's response): 63 s on 4 vCPUs (Intel Xeon 6975P-C).", "phono3py and FourPhonon, phonon Boltzmann transport with three-phonon scattering and randomly sampled four-phonon processes, after a fit of force constants to given forces (16 atoms, 490 three-phonon q-points): 10 min on 16 vCPUs (AMD EPYC).", "Together these used 6.6 vCPU-hours."]}}